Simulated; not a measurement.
{"material": "amorphous Sn₆₉Zn₁₆Ga₁₅ oxide", "family": "amorphous oxide semiconductors", "design": {"base": "Sn", "second": "Ga", "second_percent": 15, "third": "Zn", "third_percent": 16, "fourth": null, "fourth_percent": 0}, "nominal_atomic_percent": {"Ga": 5.42, "O": 63.83, "Sn": 24.95, "Zn": 5.79}, "method": "The learned potential PET-MAD-S 1.6 cooled 6 melts of about 101 atoms (starting temperature 3100 to 3600 K) at 73 to 200 K/ps, with its pressure corrected to DFT's, to 45% of their starting temperature, and then to 300 K in a few ps. r²SCAN+rVV10 then relaxed each glass's atoms and volume at 0 K. Springs kept the hot anions from pairing. So fast a quench leaves more disorder than a real glass has, and the composition may really crystallise or unmix. VASP then calculated the cells in r²SCAN+rVV10 at one k-point, without spin. A cell counts as relaxed if no force is over 0.15 eV/Å. A learned potential proposes how the ions follow a strain or a field, and directions in which it slides are pinned. That can leave one cell's modulus a fifth too high. The moduli are Voigt's averages, an upper bound. Neighbours are counted within 1.32 times the cation's usual distance to its three nearest anions, and their means are over the cations. The mean bond length averages each kind of bond's median. The formation energy is from the elements' crystals and molecules, whose runs had their own cutoff and k-meshes, with no correction. The electrons' responses are plain r²SCAN's. ε∞ is from our DFT code, by perturbation theory on a 3×3×3 mesh, with the cells as VASP had relaxed them. The ions' part of κ is VASP's, with Born charges from a finite field at one k-point. The spectrum is VASP's, of independent electrons on a 3×3×3 mesh, with the empty bands raised by HSE06's shift. Tauc's line is fitted where α is 30,000 to 200,000 per cm, and no gap is given where it ends well below the cells' lowest transitions. The index is at 633 nm, from our DFT code's ε∞, with that spectrum's dispersion.", "check_against_measurements": {"summary": "Against measurements on dense films and bulk glasses of oxides and oxynitrides, this method's mean error, and its root-mean-square error in a change, were: density 1% low and 5% (45 cases); Young's modulus 18% low and 21% (29 cases); index 1% high and 3% (34 cases); dielectric constant κ 3% low and 37% (76 cases); Tauc gap 13% low and 23% (31 cases, and 1 with no value). Over amorphous materials of all sorts, they were 1% high and 2% for 50 bond lengths, and 1% high and 13% for 53 coordination numbers. No formation energy or thermal conductivity was compared. Those cases had ε∞ from VASP's finite field at one k-point, so the index and κ with our DFT code's ε∞ haven't been compared with measurements.", "properties": {"density": {"bar": "met", "least_change_taken_as_resolved": "12%"}, "Young's modulus": {"bar": "missed, with an error in a change of 21% (23% among films), against a bar of 11% and 64% for predicting no change", "least_change_taken_as_resolved": "26%"}, "refractive index": {"bar": "missed, with an error in a change of 4.1% among films, against a bar of 3.5% and 19% for predicting no change", "least_change_taken_as_resolved": "7%"}, "dielectric constant κ": {"bar": "missed, with an error in a change of 37% (45% among films), against a bar of 15% and 90% for predicting no change", "least_change_taken_as_resolved": "57%"}, "mean bond length": {"bar": "missed, with an error in a change of 2.7% among films, against a bar of 2% and 22% for predicting no change", "least_change_taken_as_resolved": "4%"}, "mean coordination number": {"bar": "missed, with an error in a change of 13% (15% among films), against a bar of 10% and 69% for predicting no change", "least_change_taken_as_resolved": "17%"}}}, "density_g_per_cm3": {"mean": 6.283, "standard_error": 0.021, "cells": 6}, "youngs_modulus_gpa": {"mean": 121.622, "standard_error": 3.344, "cells": 6}, "refractive_index": {"mean": 2.101, "standard_error": 0.005, "cells": 4}, "static_dielectric_constant": {"mean": 14.276, "standard_error": 0.567, "cells": 4}, "mean_coordination": {"mean": 5.486, "standard_error": 0.026, "cells": 6}, "mean_bond_length_angstrom": {"mean": 2.039, "standard_error": 0.003, "cells": 6}, "formation_energy_ev_per_atom": {"mean": -1.76, "standard_error": 0.007, "cells": 6}, "reuss_lower_bound_on_youngs_modulus_gpa": 111.689, "neighbours": {"Ga": {"O": {"number": 4.735, "median_distance_angstrom": 1.912}}, "O": {"Ga": {"number": 0.415, "median_distance_angstrom": 1.912}, "Sn": {"number": 2.268, "median_distance_angstrom": 2.066}, "Zn": {"number": 0.428, "median_distance_angstrom": 2.022}}, "Sn": {"O": {"number": 5.828, "median_distance_angstrom": 2.066}}, "Zn": {"O": {"number": 4.743, "median_distance_angstrom": 2.022}}}, "notes_on_the_results": {"remarks": ["1 of the 6 melts showed Bragg peaks at first, and ended amorphous only when cooled again, faster.", "HSE06's highest filled and lowest empty levels at Γ, which may be a defect's, lie 2.48, 2.32, 2.07, 2.44 eV apart in the cells. It puts the six levels on each side of the gap 1.17 eV further apart, on average, than r²SCAN does.", "No Tauc gap is given, since the fitted line ends below the cells' lowest transitions.", "The cells' own indices are 2.090, 2.113, 2.107, 2.094, and those cells' mean density is 6.308 g/cm³."]}, "run_times": ["r²SCAN response to a field in our DFT code, 4 runs (100 to 102 atoms): 27 to 30 s each on one H100."]}